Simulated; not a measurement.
{"formula": "Sr4LaMn5O13", "space_group": "Pm", "property": "piezoelectric response", "method": {"name": "r²SCAN+U (U = 1.7 eV on Mn), from the Berry phases and stresses of strained cells, the Born charges and the vibrations at Γ, at 0 K, with those charges from Berry phases, and with the electronic permittivity in HSE06, in its magnetic order", "program": "dft", "known_error": "In our tests of r²SCAN on three crystals like wurtzite, d₃₃ was 2 to 20% from the measured one, and a soft crystal's coefficients, or those whose electrons' and atoms' parts largely cancel, can be much further off; none of those tests was on a magnet."}, "notes": ["Perturbation theory here doesn't take r²SCAN with spin, so the electronic permittivity, on which k² and g rest in part, is HSE06's. In our tests HSE06's electronic permittivity was 5% below the measured one in MnO, and 7 to 25% below PBEsol+U's in four oxides.", "The coefficients are the independent ones of one domain, in Voigt's notation, with x along a and y in the plane of a and b. e is for a held strain, and d for a free crystal. Both change sign in the inverted crystal.", "The remaining notes are on the crystal's structure and ground state.", "In our tests on oxides, the gap in r²SCAN with a U missed measured ones by 0.5 eV on average, and was about as often too wide as too narrow.", "r²SCAN+U can choose the wrong magnetic order, or give one to a crystal that really has none."], "values": {"largest_longitudinal_e_C_per_m2": 0.2, "largest_longitudinal_d_pC_per_N": 1.3, "largest_shear_d_pC_per_N": 1.6, "size_of_hydrostatic_d_pC_per_N": 0.6, "largest_longitudinal_g_mV_m_per_N": 7.0, "largest_thickness_coupling_k2_percent": 0.1, "largest_shear_thickness_coupling_k2_percent": 0.1, "largest_clamped_film_e31f_C_per_m2": 0.14, "largest_harvesting_figure_GPa": 0.11, "e_C_per_m2": {"e11": 0.08, "e12": -0.07, "e13": 0.12, "e15": 0.01, "e24": 0.07, "e26": -0.02, "e31": -0.03, "e32": -0.03, "e33": 0.19, "e35": 0.0}, "d_pC_per_N": {"d11": 0.3, "d12": -0.6, "d13": 0.7, "d15": 0.2, "d24": 0.8, "d26": -0.2, "d31": -0.4, "d32": -0.3, "d33": 1.2, "d35": 0.2}, "elastic_constants_GPa": {"C11": 212, "C12": 88.9, "C13": 73.8, "C22": 283, "C23": 93.9, "C33": 219, "C44": 92.3, "C55": 77.2, "C66": 86.8, "C15": 6.2, "C25": -7.2, "C35": -14.7, "C46": -0.9}}, "structure": {"cell": {"a": 8.758, "b": 3.819, "c": 8.625, "beta": 88.79}, "sites": [["Sr", "1a", 0, 0, 0], ["Sr", "1a", 0.1576, 0, 0.6026], ["Sr", "1a", 0.3724, 0, 0.2242], ["Sr", "1a", 0.7592, 0, 0.4372], ["La", "1a", 0.5974, 0, 0.8372], ["Mn", "1b", 0.0682, 0.5, 0.3152], ["Mn", "1b", 0.2863, 0.5, 0.9112], ["Mn", "1b", 0.4648, 0.5, 0.5287], ["Mn", "1b", 0.6865, 0.5, 0.127], ["Mn", "1b", 0.881, 0.5, 0.7186], ["O", "1a", 0.0406, 0, 0.3022], ["O", "1a", 0.3072, 0, 0.8876], ["O", "1a", 0.4556, 0, 0.5564], ["O", "1a", 0.7086, 0, 0.1301], ["O", "1a", 0.8713, 0, 0.72], ["O", "1b", 0.1065, 0.5, 0.7978], ["O", "1b", 0.1674, 0.5, 0.1197], ["O", "1b", 0.275, 0.5, 0.4268], ["O", "1b", 0.4855, 0.5, 1.0034], ["O", "1b", 0.5919, 0.5, 0.3225], ["O", "1b", 0.6395, 0.5, 0.6559], ["O", "1b", 0.8004, 0.5, 0.9311], ["O", "1b", 0.9469, 0.5, 0.5057]], "relaxed_in": "r²SCAN+U (U = 1.7 eV on Mn)", "starting_structure": "a calculated one from the Materials Project"}, "ground_state": {"method": "r²SCAN+U", "program": "dft", "energy_above_hull_meV_per_atom": 2, "magnetic_order": "antiferromagnetic"}, "notes_on_the_results": {"notes": ["The longitudinal e is largest in size along (x, y, z) = (0.20, 0.00, 0.98), at +0.20 C/m². Of that, +0.02 comes from the electrons with the atoms held, and +0.18 from the atoms' shifts, to which the vibration at 126 cm⁻¹ (54% Sr, 27% O and 11% Mn, by kinetic energy) gives +0.14.", "A plate's most nearly longitudinal thickness vibration has a coupling k² of up to 0.1%, with the plate's normal along (x, y, z) = (0.24, 0.00, 0.97). Along it, the static permittivity with the cell held is 20.6, and the stiffness against stretching is 207 GPa. A shear thickness vibration's k² is up to 0.1%, with the normal along (x, y, z) = (0.52, 0.52, 0.68). Its motion is along (x, y, z) = (−0.28, −0.56, 0.78), with an e of 0.12 C/m² in size and a stiffness at zero field of 74.3 GPa. The static permittivity along that normal is 19.7.", "In a film that its substrate holds in the plane, the transverse coefficient e₃₁,f, which is the charge on its faces for a stretch in the plane, is up to 0.14 C/m² in size, with the film's normal along (x, y, z) = (0.47, 0.00, 0.88). With that normal, e₃₁,f is −0.14 C/m² for a stretch along (x, y, z) = (0.00, 1.00, 0.00), against −0.04 for one across that. Of the −0.14, −0.03 comes from the electrons with the atoms held, and −0.11 from the atoms' shifts, to which the vibration at 126 cm⁻¹ (54% Sr, 27% O and 11% Mn, by kinetic energy) gives −0.12. The harvesting figure e₃₁,f²/ε is up to 0.11 GPa, with the normal along (x, y, z) = (0.46, 0.00, 0.89), where the film's relative permittivity is 20.7.", "In size, the largest longitudinal d is 1.3 pC/N, along (x, y, z) = (0.22, 0.00, 0.98). The largest voltage coefficient g of a plate with electrodes on its faces, which is d over the free crystal's permittivity, both along its normal, is 7.0 mV m/N, along (x, y, z) = (0.21, 0.00, 0.98). The largest shear coefficient of any cut is 1.6 pC/N in size, with the field along (x, y, z) = (0.53, 0.53, 0.67), and the shear in a plane that contains the field. The hydrostatic coefficient, which is the polarisation that an equal pressure on all sides gives, is 0.6 pC/N in size.", "For comparison, the crystal was relaxed again and calculated wholly in PBEsol, with a U of 3.9 eV on Mn. Its volume there is 1.1% smaller. Its gap on the k-mesh is then 1.25 eV. That gives a largest longitudinal e of 0.25 C/m² and d of 1.6 pC/N. That relaxation, and any run in PBEsol with phonons or Berry phases, count in this record's times, but not in its values."]}, "run_times": {"this_property": ["r²SCAN+U finite-difference Γ-point phonons with their ground state (46 atoms, 45 k-points, spin-polarised): 90 min on 16 vCPUs (Intel Xeon).", "r²SCAN+U single point with Berry-phase polarisation, 102 runs (46 atoms, 5×5×5 k-mesh, spin-polarised): 1.7 to 8.9 min each on 16 vCPUs, summing to 8.1 h.", "HSE06 single point (46 atoms, 18 k-points, spin-polarised): 31 min on 16 vCPUs (Intel Xeon).", "HSE06 DFPT permittivity and Born charges with their ground state (46 atoms, 18 k-points, further k-points of its own for the field's response, spin-polarised): 66 min on 32 vCPUs (Intel Xeon).", "PBEsol+U single point, 3 runs (46 atoms, spin-polarised): from 20 s (18 k-points) to 37 s (75 k-points) on 16 vCPUs (Intel Xeon), summing to 77 s.", "PBEsol+U search for the lowest filling of the orbitals (46 atoms, 9 k-points, spin-polarised, light settings): 52 s on 4 vCPUs (Intel Xeon).", "PBEsol+U relaxation (46 atoms, 18 k-points, spin-polarised, 7 steps): 40 s on 16 vCPUs (Intel Xeon).", "PBEsol+U single point with band energies, 3 runs (46 atoms, 75 k-points, spin-polarised): from 81 s (bands at 22 k-points) to 3.2 min (bands at 60 k-points) on 16 vCPUs (Intel Xeon), summing to 6.8 min.", "PBEsol+U DFPT Γ-point phonons, permittivity and Born charges with their ground state (46 atoms, 45 k-points, further k-points of its own for the field's response, spin-polarised): 58 min on 16 vCPUs (Intel Xeon).", "PBEsol+U single point with Berry-phase polarisation, 9 runs (46 atoms, 5×5×5 k-mesh, spin-polarised): 2.1 to 6.8 min each on 16 vCPUs (Intel Xeon), summing to 37 min.", "Together these used 225 vCPU-hours."]}}